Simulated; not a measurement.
{"formula": "RbSb4F13", "space_group": "I4/m", "property": "Seebeck coefficient against doping and temperature", "of": {"carriers": "electrons"}, "method": {"name": "Boltzmann equation at a constant relaxation time, on HSE06's bands with spin–orbit coupling, as our own script fitted them to its levels and r²SCAN's", "program": "The DFT code and BoltzTraP2 26.3.1", "known_error": "In our only tests with gaps over 1 eV in r²SCAN, on three oxides and TiCoSb, whose gaps reach 2.2 eV, it fell short of all 14 measured coefficients, typically by a third."}, "notes": ["BoltzTraP2 interpolated the bands from 84 k-points that symmetry leaves distinct, and misses further points near the edges by about 1 meV.", "Each mass is that of one parabolic band with as many electrons and the same conductivity or Seebeck coefficient.", "The values without an axis are for grains of all orientations side by side.", "While one sign of carrier conducts, the coefficient depends on how the relaxation time changes with energy, and not on its length. The second set of values has scattering in proportion to the density of states, which in doped crystals missed measurements by more, nearly always falling short, and sometimes had the wrong sign.", "The highest power factor is sought among the dopings of 10¹⁷ to 10²¹ per cm³ that give the coefficient the carriers' own sign, and leave the Fermi level within 0.5 eV of the gap.", "Doping only moves the Fermi level in the static crystal's bands, which is crude at 10²¹ per cm³. Phonon drag and polarons are left out, and whether the crystal can be so doped or so heated isn't calculated.", "The remaining notes are on the crystal's structure and ground state.", "The gap of a halide in r²SCAN+rVV10 is typically 25 to 35% too narrow, by our tests."], "caution": "The crystal's structure or ground state is in some doubt; see the notes after the results.", "values": {"net_doping_per_cm3": [1e+18, 1e+19, 1e+20, 1e+21], "seebeck_coefficient_microvolt_per_K": {"300 K": [-612, -415, -225, -73], "600 K": [-699, -500, -304, -119], "900 K": [-744, -545, -348, -157]}, "seebeck_coefficient_with_scattering_by_density_of_states_microvolt_per_K": {"300 K": [-545, -348, -162, -51], "600 K": [-645, -447, -253, -87], "900 K": [-699, -501, -304, -121]}, "seebeck_coefficient_by_axis_microvolt_per_K": {"a": {"300 K": [-594, -396, -204, -38], "600 K": [-677, -479, -283, -113], "900 K": [-743, -545, -348, -174]}, "c": {"300 K": [-633, -436, -248, -93], "600 K": [-715, -517, -320, -122], "900 K": [-744, -546, -347, -146]}}, "conductivity_over_relaxation_time_1e18_per_ohm_m_s": {"300 K": [0.016, 0.16, 1.6, 12], "600 K": [0.013, 0.13, 1.2, 10], "900 K": [0.01, 0.1, 0.99, 8.5]}, "conductivity_over_relaxation_time_by_axis_1e18_per_ohm_m_s": {"a": {"300 K": [0.013, 0.13, 1.2, 6.5], "600 K": [0.0082, 0.082, 0.79, 5.4], "900 K": [0.0062, 0.062, 0.61, 5.0]}, "c": {"300 K": [0.023, 0.23, 2.3, 23], "600 K": [0.021, 0.21, 2.1, 19], "900 K": [0.018, 0.18, 1.8, 16]}}, "fermi_level_above_the_conduction_band_bottom_eV": {"300 K": [-0.12, -0.06, 0.01, 0.11], "600 K": [-0.3, -0.18, -0.06, 0.09], "900 K": [-0.51, -0.33, -0.15, 0.06]}, "conductivity_mass_in_electron_masses": {"300 K": [1.7, 1.7, 1.8, 2.4], "600 K": [2.2, 2.2, 2.3, 2.8], "900 K": [2.8, 2.8, 2.9, 3.3]}, "seebeck_mass_in_electron_masses": {"300 K": [2.5, 2.5, 2.6, 2.5], "600 K": [2.5, 2.5, 2.4, 2.2], "900 K": [2.3, 2.3, 2.3, 2.2]}, "highest_power_factor_over_relaxation_time_1e10_W_per_m_K2_s": {"300 K": 9.4, "600 K": 17, "900 K": 21}, "doping_at_that_power_factor_per_cm3": {"300 K": 3e+20, "600 K": 5e+20, "900 K": 7e+20}, "seebeck_coefficient_at_that_power_factor_microvolt_per_K": {"300 K": -146, "600 K": -175, "900 K": -181}, "gap_of_these_bands_eV": 6.05}, "structure": {"cell": {"a": 9.95, "c": 5.753}, "sites": [["Rb", "2a", 0, 0, 0], ["Sb", "8h", 0.2233, 0.4976, 0], ["F", "2b", 0, 0, 0.5], ["F", "8h", 0.0654, 0.6178, 0], ["F", "16i", 0.1151, 0.2087, 0.2596]], "relaxed_in": "r²SCAN+rVV10", "starting_structure": "a calculated one from the Materials Cloud three-dimensional crystals database, as copied in the data set Massive Atomic Diversity"}, "ground_state": {"method": "r²SCAN+rVV10", "program": "dft", "energy_above_hull_meV_per_atom": 71, "magnetic_order": "none"}, "notes_on_the_results": {"notes": ["The bands are r²SCAN's, corrected by a fit to HSE06's own levels at 36 k-points. Near the edges the fit misses a point that is left out of it by about 4 meV, on average.", "The bands have a gap of 6.05 eV, against a gap of 5.18 eV in r²SCAN with spin–orbit coupling.", "Within 0.3 eV of their bottom, the conduction bands have minima at a point near k = (0, 0, 0.47) (2 valleys), at the zone-boundary point k = (1, 0, 0) (one valley, 0.20 eV higher) and at a point near k = (0.99, 0, 0.24) (2 valleys, 0.28 eV higher). Here k is in the reciprocal axes of the conventional cell. Valleys with a barrier of under 15 meV between them count as one.", "The remaining notes are on the crystal's structure and ground state.", "The crystal lies 71 meV per atom above another structure of this formula, one built by analogy with a form of KSb₄F₁₃, in space group I-4."]}, "run_times": {"this_property": ["r²SCAN single point, 2 runs (18 atoms): 6 s (32 k-points) and 16 s (160 k-points) on 4 vCPUs.", "r²SCAN single point with band energies, 3 runs (18 atoms, 32 k-points): from 9 s (bands at 25 k-points) to 28 s (bands at 30 k-points) on 4 vCPUs, summing to 58 s.", "r²SCAN+SOC single point with band energies, 3 runs (18 atoms, 32 k-points): from 10 s (bands at 6 k-points) to 50 s (bands at 93 k-points) on 16 vCPUs (AMD EPYC), summing to 83 s.", "Gaussian-process model of a hybrid's correction to the bands, 3 runs: 1 to 2 s each on 4 vCPUs (AMD EPYC), summing to 4 s.", "HSE06+SOC single point with band energies, 4 runs (18 atoms, 3×3×3 k-mesh, light settings): from 46 s (bands at 6 k-points) to 57 s (bands at 9 k-points) on 32 vCPUs (AMD EPYC), summing to 3.4 min.", "BoltzTraP2, band interpolation and Boltzmann transport (18 atoms, 10 bands, 84 irreducible k-points): 4 s on 4 vCPUs (AMD EPYC).", "BoltzTraP2, band interpolation and search for valleys (18 atoms, 10 bands, 84 irreducible k-points): 2 s on 4 vCPUs (AMD EPYC).", "Together these used 2.3 vCPU-hours."]}}